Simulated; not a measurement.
{"formula": "Ba3NF3", "space_group": "P2_1/m", "property": "point defect", "of": {"defect": "interstitial Ba"}, "method": {"name": "DD-RSH-CAM supercell at one k-point, with the atoms held where r²SCAN left them after a search in PBEsol, and corrected for its size", "program": "VASP 6.6.1, with our DFT code for the band gap and the permittivities, and pydefect 0.10.1 for the correction"}, "notes": ["Charges from +2 to 0 were calculated, in a supercell of 56 atoms whose images lie 11.1 Å apart. There, at one mean-value k-point, away from Γ, VASP relaxed seven defect structures with PBEsol, and then, with r²SCAN, the best at each charge that the defect held. A relaxation stops, often at its first step in the second functional, once it is predicted to gain under 4 meV more in the first or 8 meV in the second, and that gain is counted. One that runs out of steps may have up to 50 meV left. The size correction (after Kumagai and Oba) uses a static permittivity of 14 to 37 by axis.", "VASP then ran DD-RSH-CAM on four of the defect's structures and on the perfect cell, with the atoms held. Those are the states that were stable in r²SCAN or might become so, and the hybrid hasn't tested any other charge. The valence-band top is the perfect cell's highest level, moved by r²SCAN's step from its k-point to the true top, and the gap of 3.5 eV is DD-RSH-CAM's by our DFT code. DD-RSH-CAM's share of exact exchange falls from 100% at short range to 28% at long range, which is the inverse of the crystal's electronic permittivity, and is half way between at 0.4 Å.", "Each charge's spin was chosen at a k-point that splits degenerate levels, and in PBEsol unless another came close there, so a higher one may be the true one. Only its likeliest places were calculated, so a lower one may have been missed. Only the nearest neighbours are listed, so longer bonds may be left out.", "In our tests on seven alkali halides, DD-RSH-CAM's gap was within 0.45 eV of the measured one in five, and 0.8 and 1.3 eV too wide in the two fluorides. So this gap may be too wide, and levels may lie nearer one edge or both than is given.", "The remaining notes are on the crystal's structure and ground state.", "The gap in r²SCAN is typically 20 to 30% too narrow, by our tests."], "caution": "Some of these results are doubtful; see the notes after them.", "structure": {"cell": {"a": 7.602, "b": 4.052, "c": 10.602, "beta": 102.14}, "sites": [["Ba", "2e", 0.0831, 0.25, 0.3677], ["Ba", "2e", 0.2247, 0.25, 0.9244], ["Ba", "2e", 0.5933, 0.25, 0.3453], ["N", "2e", 0.1675, 0.25, 0.657], ["F", "2e", 0.0103, 0.25, 0.108], ["F", "2e", 0.5544, 0.25, 0.0977], ["F", "2e", 0.6478, 0.25, 0.6053]], "relaxed_in": "r²SCAN", "starting_structure": "a calculated one from the Alexandria database"}, "values": {"host_band_gap_eV": 3.47, "stable_charges": [2, 1, 0], "further_charges_may_be_stable": true, "transition_levels": [{"charges": "+2/+1", "above_valence_band_eV": 2.6, "below_conduction_band_eV": 0.87}, {"charges": "+1/0", "above_valence_band_eV": 2.85, "below_conduction_band_eV": 0.62}]}, "ground_state": {"method": "r²SCAN", "program": "our DFT code", "energy_above_hull_meV_per_atom": 41, "magnetic_order": "none"}, "notes_on_the_results": {"notes": ["As the Fermi level rises through the gap, the defect's charge goes from +2 to +1, then 0. (+2/+1) lies 2.60 eV above the valence-band top and 0.87 eV below the conduction-band bottom. (+1/0) lies 2.85 eV above the valence-band top and 0.62 eV below the conduction-band bottom. No negative state was found to be stable in the gap.", "Counting from the valence-band top, the study from r²SCAN's energies, in HSE06's gap of 2.3 eV, has (+2/+1) at 1.57 eV; (+1/0) unsettled at 2.11 eV. That puts (+2/+1) 0.71 eV below HSE06's conduction-band bottom. That study's energy at a charge of +1 isn't plain r²SCAN's, whose self-interaction tends to spread a carrier. The trapped electron's energy is taken from its orbital, as calculated in the same structure without that carrier. Not all of that study's levels are settled.", "At a charge of +2, it has 7 F at 2.57 to 2.79 Å. At a charge of +1, with one unpaired electron and 43% of the atoms' spin on one Ba, it has 7 F at 2.64 to 2.83 Å. At a charge of 0, with two unpaired electrons and 39% of the atoms' spin on one Ba, it has 7 F at 2.70 to 2.88 Å.", "With self-interaction taken out, the study in r²SCAN traps an electron 0.71 eV from the conduction-band bottom, at a charge of +1. Methods can differ by half an eV or more on such a carrier, even on one structure.", "No run was made at a negative charge, since the search stops where PBEsol shows no level of the defect's own for more electrons, so such a state isn't ruled out."], "on_the_method": {"known_error": "This sort of defect wasn't checked systematically, but donors' levels deeper than 0.1 eV were 0.4 eV from measured ones on average, and anion vacancies' 0.2 eV."}}, "run_times": {"this_property": ["Our DFT code, r²SCAN DFPT permittivity and Born charges with their ground state (14 atoms, 48 k-points, further k-points of its own for the field's response): 20 s on 16 vCPUs (AMD EPYC).", "Our DFT code, RPA@r²SCAN dielectric matrix at one q-point with its ground state (14 atoms, 2 k-points, 1,332 empty bands, 150 eV screening cutoff): 43 s on 16 vCPUs (Intel Xeon).", "Our DFT code, DD-RSH-CAM single point (14 atoms, 30 k-points): 2.6 min on 16 vCPUs (Intel Xeon).", "Our DFT code, DD-RSH-CAM's screened stand-in single point with band energies (14 atoms, 30 k-points, bands at 5 k-points): 4.3 min on 16 vCPUs (Intel Xeon).", "Our DFT code, r²SCAN single point (14 atoms, 30 k-points): 10 s on 4 vCPUs (Intel Xeon).", "Our DFT code, HSE06 single point with band energies (14 atoms, 30 k-points, bands at 5 k-points): 84 s on 16 vCPUs (AMD EPYC).", "Our DFT code, r²SCAN single point with band energies (14 atoms, 70 k-points, bands at 4 k-points): 17 s on 4 vCPUs (Intel Xeon).", "Our DFT code, r²SCAN DFPT Γ-point phonons, permittivity and Born charges with their ground state (14 atoms, 48 k-points, further k-points of its own for the field's response): 52 s on 16 vCPUs (AMD EPYC).", "pydefect, finite-size charge corrections, 14 runs: 2 to 4 s each on 4 vCPUs (AMD EPYC), summing to 38 s.", "Its runs, timed or not, include those on the perfect crystal, and the semilocal search for the defect's structures."]}}